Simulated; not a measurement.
{"formula": "Cs3Y(PO4)2", "space_group": "P2_1", "property": "point defect", "of": {"defect": "interstitial Y"}, "method": {"name": "r²SCAN supercell at one k-point, searched from several starting structures in PBEsol, corrected for its size, and set against HSE06's band edges", "program": "VASP 6.6.1, with our DFT code for the band edges and the permittivity, and pydefect 0.10.1 for the correction"}, "notes": ["Charges from +3 to −3 were calculated, in a supercell of 56 atoms whose images lie 10.3 Å apart. There, at one mean-value k-point, away from Γ, VASP relaxed 16 defect structures with PBEsol, and then, with r²SCAN, the best at each charge that the defect held. A relaxation stops, often at its first step in the second functional, once it is predicted to gain under 4 meV more in the first or 8 meV in the second, and that gain is counted. One that runs out of steps may have up to 50 meV left. The size correction (after Kumagai and Oba) uses a static permittivity of 7.4 to 8.8 by axis.", "Each charge's spin was chosen at a k-point that splits degenerate levels, and in PBEsol unless another came close there, so a higher one may be the true one. Only its likeliest places were calculated, so a lower one may have been missed. Only the nearest neighbours are listed, so longer bonds may be left out.", "The remaining notes are on the crystal's structure and ground state.", "The gap in r²SCAN is typically 20 to 30% too narrow, by our tests."], "caution": "Some of these results are doubtful; see the notes after them.", "structure": {"cell": {"a": 10.253, "b": 10.378, "c": 10.591, "beta": 107.64}, "sites": [["Cs", "2a", 0.0099, 0, 0.2952], ["Cs", "2a", 0.0315, 0.35, 0.1659], ["Cs", "2a", 0.2728, 0.0624, 0.0662], ["Cs", "2a", 0.2811, 0.4776, 0.5184], ["Cs", "2a", 0.332, 0.5965, 0.9572], ["Cs", "2a", 0.4768, 0.8974, 0.7207], ["Y", "2a", 0.1587, 0.1453, 0.6628], ["Y", "2a", 0.3428, 0.79, 0.3361], ["P", "2a", 0.0978, 0.6704, 0.1491], ["P", "2a", 0.1334, 0.7984, 0.5762], ["P", "2a", 0.3627, 0.1351, 0.4261], ["P", "2a", 0.3991, 0.2735, 0.8464], ["O", "2a", 0.0119, 0.2486, 0.4992], ["O", "2a", 0.0228, 0.1529, 0.7928], ["O", "2a", 0.0565, 0.616, 0.0089], ["O", "2a", 0.1149, 0.9369, 0.6248], ["O", "2a", 0.1422, 0.8146, 0.1547], ["O", "2a", 0.201, 0.7119, 0.6939], ["O", "2a", 0.2185, 0.8039, 0.4783], ["O", "2a", 0.2282, 0.6024, 0.2411], ["O", "2a", 0.2672, 0.3391, 0.7559], ["O", "2a", 0.2795, 0.1238, 0.5238], ["O", "2a", 0.2908, 0.2207, 0.3088], ["O", "2a", 0.3634, 0.1266, 0.8314], ["O", "2a", 0.3854, 0.9982, 0.3764], ["O", "2a", 0.434, 0.3152, 0.9904], ["O", "2a", 0.4785, 0.8002, 0.2072], ["O", "2a", 0.4942, 0.6908, 0.4988]], "relaxed_in": "r²SCAN", "starting_structure": "a measured one from the Crystallography Open Database"}, "values": {"stable_charges": null, "transition_levels": null, "formation_energy_with_fermi_level_at_valence_band_top_eV": null, "formation_energy_with_fermi_level_in_mid_gap_eV": null}, "ground_state": {"method": "r²SCAN", "program": "our DFT code", "energy_above_hull_meV_per_atom": 0, "magnetic_order": "none"}, "notes_on_the_results": {"notes": ["The band edges are HSE06's, by our DFT code, 6.3 eV apart. Aligned by the mean electrostatic potential, HSE06's valence-band top lies 0.81 eV below r²SCAN's, and its conduction-band bottom 0.16 eV above r²SCAN's, whose gap is 5.28 eV with the supercell's settings. Unless it is said below, a deep level stays put while those edges move, so its depth changes by that edge's shift.", "The defect's levels aren't settled, since at a charge of +3, +1, −2 and −3 the whole cell rearranged. Started from the same rearrangement, the perfect supercell gains nothing that matters in PBEsol, so the rearrangement is the defect's own, and reaches too far for this cell.", "The study goes on without counting those runs of the defect, so none of the numbers below is settled. That leaves no calculated state at a charge of −2 and −3, though one there may be stable. It may lie far lower, so any formation energy below may be far too high, and any charge beyond those that were calculated is a guess. As the Fermi level rises through the gap, the defect's charge goes from +3 to +2, then +1, then 0, then −1. (+3/+2) lies 2.92 eV above the valence-band top and 3.33 eV below the conduction-band bottom. (+2/+1) lies 4.74 eV above the valence-band top and 1.52 eV below the conduction-band bottom. (+1/0) lies 5.40 eV above the valence-band top and 0.86 eV below the conduction-band bottom. (0/−1) lies 6.01 eV above the valence-band top and 0.25 eV below the conduction-band bottom.", "At a charge of +3, it has 4 O at 2.18 to 2.51 Å, and 2 Cs atoms have moved 0.8 to 1.0 Å away from it. At a charge of +2, with one unpaired electron and 84% of the atoms' spin on one Y, it has 4 O at 2.24 to 2.45 Å, and one Cs atom has moved 1.1 Å away from it. At a charge of +1, it has 4 O at 2.25 to 2.51 Å, and one Cs atom has moved 1.1 Å away from it. At a charge of 0, with one unpaired electron and 70% of the atoms' spin on one Y, it has 2 O at 2.30 Å, and 2 Cs atoms have moved 0.9 to 1.0 Å away from it. At a charge of −1, with two unpaired electrons and 56% of the atoms' spin on one Y, it has 3 O at 2.37 to 2.45 Å, and one Cs atom has moved 1.4 Å away from it.", "Formation energy, not settled: 3.48 eV with the Fermi level in mid-gap (−5.70 eV at the valence-band top and 7.12 eV at the conduction-band bottom), under the conditions of growth that favour the defect most, with a chemical potential, counted from the element at 0 K, of −3.65 eV for Y, in equilibrium with solid Cs₃PO₄ from the Materials Project, solid Cs₂P₃ from the Materials Project and solid Y₂O₃ from the Materials Project. Under the conditions that favour it least, it costs 5.76 eV more. Where the energy is below zero, the defect would form until it had moved the Fermi level.", "At a charge of +3 the defect can capture an electron from the conduction-band bottom, which frees 3.33 eV. Its luminescence isn't settled, since its levels aren't, so these numbers are only for information. The atoms then move, by 9.0 amu^½ Å in mass-weighted distance, and give 1.21 eV to phonons, so the emission peaks at 2.13 eV. Of that relaxation, 0.42 eV is the correction for the cell's size, mostly for the ions' polarisation beyond it. The motion and its forces are only those within the cell. By the forces that set off that motion, the phonons' mean energy is 44 meV, and so the Huang–Rhys factor is 27. That makes the band 0.54 eV wide at half its height in the cold, and 0.65 eV at 300 K. The two states' parabolas cross 0.94 eV up, which is the classical barrier to capture without light. Any error in HSE06's gap passes into these energies.", "At a charge of +3, +1, −1, −2 and −3 at least one starting structure didn't settle, or rearranged the whole cell, and is left out.", "These further numbers aren't settled. States at a charge of +3, +1, −2 and −3 aren't counted, since the whole cell rearranged. If they are counted, then by r²SCAN's own states, at +3, +2, +1, 0, −1, −2 and −3, (+3/+1) lies 2.76 eV below the conduction-band bottom, the uncounted state at a charge of −2 misses being stable by 0.26 eV and the uncounted state at a charge of −3 misses being stable by 1.32 eV. A carrier in a wide orbital is counted from its band edge there, and moves with it from r²SCAN to HSE06. The energy of so spread an electron depends on the cell. At its one k-point, the perfect crystal's lowest empty level lies 0.38 eV above the conduction-band bottom. The formation energy in mid-gap is then 2.99 eV, under the conditions of growth that favour the defect most."], "on_the_method": {"known_error": "This sort of defect wasn't checked systematically, but donors' levels deeper than 0.1 eV were 0.4 eV from measured ones on average, and anion vacancies' 0.6 eV; formation energies were 0.5 eV off for Schottky and Frenkel pairs, nearly all in halides, and a like calculation of neutral oxygen vacancies was 0.8 eV off."}}, "run_times": {"this_property": ["Our DFT code, r²SCAN single point (56 atoms, 12 k-points): 16 s on 16 vCPUs (AMD EPYC).", "Our DFT code, HSE06 single point with band energies (56 atoms, 6 k-points, bands at 1 k-point): 6.7 min on 32 vCPUs (Intel Xeon).", "Our DFT code, r²SCAN single point with band energies (56 atoms, 3×3×3 k-mesh, bands at 4 k-points): 20 s on 16 vCPUs (AMD EPYC).", "Our DFT code, r²SCAN DFPT Γ-point phonons, permittivity and Born charges with their ground state (56 atoms, 12 k-points, further k-points of its own for the field's response): 5.5 min on 16 vCPUs (AMD EPYC).", "pydefect, finite-size charge corrections, 24 runs: 2 to 3 s each on 4 vCPUs (AMD EPYC), summing to 58 s.", "Its runs, timed or not, include those on the perfect crystal, and any on an element, but not those behind its hull of competing phases."]}}